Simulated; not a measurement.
{"material": "amorphous La₀.₉Ga₀.₁O₁.₅ on SiGe", "family": "amorphous insulators on silicon, germanium and other cubic channels", "design": {"channel": "SiGe", "host": "La", "guest": "Ga", "share": 0.1, "nitrogen": 0}, "what": "one cell of amorphous La₀.₉Ga₀.₁O₁.₅", "formula": "Ga4La34O57", "method": "Quenched from the melt with the learned potential PET-MAD, which also gave the vibrations, and relaxed with its cell in r²SCAN (our DFT code). The gap with vibrations is from one snapshot, so its difference from the gap at rest is noisy. A gap is at Γ. It passes over one filled level for every 20 anions, and up to as many empty ones that are spread over fewer than ten atoms. The optical permittivity is from r²SCAN in VASP.", "check_against_measurements": {"summary": "This method failed its check, against internal photoemission from one group on 12 channels and photoemission from seven groups on silicon. Between channels, a change in the insulator's conduction edge over the channel's valence edge was 0.68 eV off (root mean square), where 0.5 was allowed and predicting no change gives 0.70. A change of insulator was 0.69 eV off for electrons, against 0.64, and 0.87 for holes, against 0.92. Without silica, both were about twice as far off as predicting no change. Against internal photoemission, the conduction edges of insulators other than silica lay 0.5 eV too low on silicon, on average, and 0.5 eV too high on germanium. Barriers for holes were 0.7 eV too high on average, and Al₂O₃'s and HfO₂'s on silicon 0.9 to 2.3 eV too high. Nine of the alloy channels weren't compared, SiGe among them. The channel's gap, which the barrier for electrons subtracts, is unchecked, as are the density, the permittivity and the bonds.", "properties": {}}, "caveats": ["By our own rule, a cell is partly crystallised if its cations' strongest Bragg peak is over half a perfect crystal's. Glassy ones have 0.15 to 0.4 of it, and some lie between.", "The hybrid's gaps of these glasses can miss those of real films by about 2 eV either way. Silica's is 9.9 eV against a measured 8.9 (Afanas'ev and Stesmans, 2000)."], "quench_ps": 13.8, "partly_crystallised": false, "density_g_cm3": 5.697, "optical_permittivity_zz": 4.011, "gap_ev": {"r2scan": 3.598, "hse06": 4.577, "dielectric_dependent_pbe0": 5.308, "dielectric_dependent_pbe0_with_vibrations": 5.079}, "cations": {"Ga": {"anions_around": 4.0, "median_bond_angstrom": 1.849}, "La": {"anions_around": 6.118, "median_bond_angstrom": 2.46}}, "largest_force_left_ev_angstrom": 0.013, "structure_from_learned_potential": {"lattice_angstrom": [[11.956, 0.0, 0.0], [0.0, 11.956, 0.0], [0.0, 0.0, 11.956]], "sites_fractional": [["La", 0.5115, 0.8023, 0.0887], ["O", 0.6295, 0.7525, 0.2453], ["La", 0.5167, 0.2646, 0.4115], ["La", 0.5518, 0.5567, 0.2997], ["O", 0.6456, 0.6917, 0.9648], ["La", 0.7951, 0.6889, 0.1695], ["La", 0.0253, 0.5662, 0.9156], ["O", 0.3135, 0.221, 0.4448], ["O", 0.9108, 0.5405, 0.086], ["La", 0.4818, 0.0742, 0.8985], ["O", 0.824, 0.8508, 0.0213], ["O", 0.5599, 0.4955, 0.7616], ["O", 0.577, 0.4642, 0.4729], ["La", 0.9003, 0.9469, 0.4122], ["O", 0.4325, 0.9472, 0.2185], ["La", 0.3154, 0.3008, 0.1506], ["O", 0.3927, 0.6715, 0.0039], ["Ga", 0.735, 0.1796, 0.2634], ["O", 0.8691, 0.676, 0.851], ["O", 0.0621, 0.3713, 0.8797], ["O", 0.984, 0.5388, 0.7095], ["La", 0.1812, 0.6224, 0.6367], ["O", 0.2053, 0.4105, 0.6327], ["La", 0.9898, 0.4647, 0.2707], ["La", 0.333, 0.1733, 0.6437], ["La", 0.0108, 0.3564, 0.6568], ["O", 0.1433, 0.9565, 0.9278], ["La", 0.0173, 0.8722, 0.0644], ["O", 0.7248, 0.9587, 0.4993], ["O", 0.93, 0.8038, 0.255], ["O", 0.791, 0.5424, 0.3034], ["La", 0.2647, 0.7672, 0.876], ["O", 0.6017, 0.9854, 0.0503], ["O", 0.3606, 0.7087, 0.7025], ["La", 0.5209, 0.5256, 0.9542], ["O", 0.0679, 0.0371, 0.389], ["O", 0.3309, 0.5798, 0.4879], ["O", 0.0307, 0.7052, 0.5099], ["La", 0.6071, 0.2952, 0.7515], ["La", 0.0278, 0.1624, 0.2326], ["O", 0.4985, 0.7499, 0.4728], ["O", 0.1546, 0.3366, 0.2621], ["Ga", 0.5273, 0.0613, 0.1636], ["O", 0.4211, 0.0224, 0.7323], ["O", 0.8505, 0.0923, 0.3038], ["Ga", 0.3637, 0.7059, 0.4028], ["O", 0.9317, 0.931, 0.6134], ["O", 0.6927, 0.4024, 0.9216], ["La", 0.9077, 0.7334, 0.6537], ["O", 0.9201, 0.3102, 0.1886], ["O", 0.9612, 0.0624, 0.0698], ["O", 0.6006, 0.5053, 0.1276], ["La", 0.0863, 0.9811, 0.7199], ["O", 0.1053, 0.7818, 0.7385], ["O", 0.1796, 0.1741, 0.0809], ["O", 0.6607, 0.1188, 0.831], ["O", 0.1511, 0.5818, 0.2875], ["La", 0.5188, 0.5965, 0.6053], ["O", 0.5224, 0.2371, 0.5942], ["La", 0.7704, 0.5157, 0.7807], ["O", 0.3319, 0.4365, 0.0177], ["O", 0.5965, 0.1051, 0.293], ["O", 0.4051, 0.4026, 0.2983], ["O", 0.9823, 0.4017, 0.4667], ["La", 0.7788, 0.0536, 0.9887], ["La", 0.7775, 0.4454, 0.4771], ["O", 0.4247, 0.149, 0.0907], ["La", 0.7668, 0.0189, 0.6851], ["La", 0.2718, 0.9995, 0.0828], ["O", 0.7413, 0.8613, 0.7774], ["La", 0.3889, 0.8818, 0.6124], ["O", 0.2667, 0.8185, 0.4401], ["La", 0.5825, 0.9099, 0.3794], ["La", 0.102, 0.7584, 0.3422], ["O", 0.1357, 0.7036, 0.024], ["O", 0.7024, 0.3095, 0.3387], ["La", 0.2417, 0.4076, 0.4235], ["O", 0.9174, 0.0779, 0.8167], ["O", 0.3897, 0.9044, 0.9626], ["O", 0.7181, 0.1949, 0.1098], ["O", 0.3911, 0.6765, 0.2533], ["O", 0.7364, 0.605, 0.612], ["O", 0.2328, 0.0053, 0.5891], ["La", 0.0543, 0.1731, 0.9257], ["O", 0.2067, 0.5703, 0.8316], ["O", 0.7995, 0.3579, 0.666], ["O", 0.4199, 0.2589, 0.8188], ["La", 0.2616, 0.0201, 0.3933], ["La", 0.7601, 0.3892, 0.1042], ["Ga", 0.7595, 0.7746, 0.9018], ["O", 0.1585, 0.187, 0.7558], ["La", 0.2641, 0.5938, 0.1257], ["O", 0.4432, 0.0021, 0.4714], ["O", 0.1586, 0.9092, 0.2044], ["La", 0.2561, 0.3828, 0.8327]]}, "structure_after_r2scan": {"lattice_angstrom": [[11.936, 0.012, 0.032], [0.012, 12.097, -0.113], [0.032, -0.113, 11.939]], "sites_fractional": [["La", 0.5122, 0.8024, 0.0904], ["O", 0.6276, 0.752, 0.2476], ["La", 0.518, 0.2672, 0.4108], ["La", 0.5488, 0.5551, 0.2981], ["O", 0.65, 0.6889, 0.9721], ["La", 0.796, 0.6895, 0.1743], ["La", 0.0241, 0.57, 0.9156], ["O", 0.3168, 0.2196, 0.4436], ["O", 0.9088, 0.5431, 0.0837], ["La", 0.487, 0.0705, 0.8965], ["O", 0.828, 0.8463, 0.0322], ["O", 0.5604, 0.4967, 0.759], ["O", 0.5757, 0.465, 0.4706], ["La", 0.9041, 0.9573, 0.412], ["O", 0.4297, 0.9487, 0.2208], ["La", 0.3187, 0.2998, 0.1458], ["O", 0.3955, 0.6707, 0.0037], ["Ga", 0.7328, 0.1778, 0.2576], ["O", 0.8684, 0.6848, 0.8449], ["O", 0.0595, 0.3788, 0.8815], ["O", 0.9833, 0.5388, 0.7093], ["La", 0.1887, 0.6164, 0.6387], ["O", 0.2046, 0.4085, 0.6303], ["La", 0.9895, 0.4596, 0.2641], ["La", 0.3387, 0.1667, 0.6439], ["La", 0.0084, 0.3583, 0.65], ["O", 0.1465, 0.9426, 0.9291], ["La", 0.0185, 0.8743, 0.0725], ["O", 0.7265, 0.9627, 0.4981], ["O", 0.9316, 0.8046, 0.2655], ["O", 0.7906, 0.5395, 0.301], ["La", 0.2662, 0.7671, 0.8785], ["O", 0.6036, 0.982, 0.0536], ["O", 0.3658, 0.7046, 0.703], ["La", 0.522, 0.5259, 0.9526], ["O", 0.0617, 0.0646, 0.3997], ["O", 0.3291, 0.5803, 0.483], ["O", 0.0409, 0.6886, 0.5081], ["La", 0.6089, 0.2964, 0.7518], ["La", 0.0287, 0.1625, 0.2301], ["O", 0.4948, 0.7529, 0.4756], ["O", 0.1556, 0.3321, 0.2615], ["Ga", 0.5247, 0.0583, 0.1641], ["O", 0.4165, 0.0152, 0.7342], ["O", 0.8484, 0.0909, 0.2954], ["Ga", 0.3629, 0.7064, 0.4031], ["O", 0.9314, 0.9217, 0.6157], ["O", 0.6965, 0.4062, 0.9182], ["La", 0.9171, 0.7273, 0.6467], ["O", 0.9278, 0.3093, 0.1684], ["O", 0.9611, 0.0611, 0.0645], ["O", 0.5944, 0.4969, 0.1274], ["La", 0.0852, 0.9793, 0.7287], ["O", 0.1149, 0.7812, 0.7326], ["O", 0.1814, 0.1762, 0.0739], ["O", 0.6626, 0.1249, 0.8299], ["O", 0.1465, 0.5769, 0.2779], ["La", 0.5214, 0.6, 0.6057], ["O", 0.524, 0.2369, 0.5928], ["La", 0.7708, 0.5208, 0.778], ["O", 0.3331, 0.4343, 0.0146], ["O", 0.5952, 0.1055, 0.2923], ["O", 0.4048, 0.3984, 0.2975], ["O", 0.9803, 0.4021, 0.463], ["La", 0.78, 0.046, 0.9861], ["La", 0.7763, 0.4459, 0.4735], ["O", 0.4248, 0.1451, 0.0895], ["La", 0.7676, 0.0153, 0.6888], ["La", 0.2699, 0.0016, 0.0799], ["O", 0.729, 0.8852, 0.8115], ["La", 0.3738, 0.8775, 0.6113], ["O", 0.2631, 0.8184, 0.4363], ["La", 0.5779, 0.913, 0.3836], ["La", 0.1029, 0.7493, 0.3423], ["O", 0.136, 0.7067, 0.0294], ["O", 0.706, 0.3082, 0.3348], ["La", 0.2424, 0.4022, 0.4215], ["O", 0.9205, 0.0803, 0.8132], ["O", 0.391, 0.903, 0.9651], ["O", 0.7169, 0.1946, 0.1047], ["O", 0.3884, 0.6751, 0.2535], ["O", 0.7364, 0.6088, 0.611], ["O", 0.2244, 0.0069, 0.5907], ["La", 0.0462, 0.1874, 0.9286], ["O", 0.2081, 0.5682, 0.8353], ["O", 0.8017, 0.3634, 0.6615], ["O", 0.4238, 0.2547, 0.818], ["La", 0.2542, 0.0226, 0.3945], ["La", 0.7583, 0.3873, 0.1007], ["Ga", 0.7601, 0.7763, 0.9098], ["O", 0.1647, 0.1886, 0.7704], ["La", 0.2654, 0.5915, 0.1207], ["O", 0.4369, 0.9998, 0.4778], ["O", 0.1526, 0.9303, 0.2154], ["La", 0.254, 0.3783, 0.8309]]}, "run_times": ["r²SCAN and HSE06 on the channel's crystal in our DFT code (8 atoms): 40 s on 16 vCPUs (AMD EPYC).", "melt, quench and vibrations of the glass with PET-MAD, 6 runs (95 atoms): 1,772 to 2,278 s each on 4 vCPUs (AMD EPYC, Intel Xeon).", "r²SCAN relaxation of the glass in our DFT code, 6 runs (95 atoms): 140 to 1,035 s each on 16 vCPUs (AMD EPYC).", "levels of the glass in our DFT code, once with HSE06 and twice with dielectric-dependent PBE0, 6 runs (95 atoms): 300 to 562 s each on 16 vCPUs (AMD EPYC, Intel Xeon).", "melt and quench of the insulator on the channel with PET-MAD, 10 runs (209 atoms): 500 to 1,359 s each on 16 vCPUs (AMD EPYC, Intel Xeon).", "r²SCAN relaxation of the stack in our DFT code, 10 runs (209 atoms): 167 to 677 s each on 16 vCPUs (AMD EPYC, Intel Xeon)."]}